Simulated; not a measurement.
{"what": "The least recoil energy that knocks S off a surface, as in sputtering and in the ion step of plasma atomic layer etching", "surface": "bare Cu(111), then modified (added S: 9 in the cell, or 13.7 per nm²)", "kick": "It's given to the S atom, along the outward normal.", "series": "Other records change the material, its ending, the modifier, its coverage, the kicked atoms or the angle.", "method": "Born–Oppenheimer molecular dynamics in plane-wave PAW DFT, with r²SCAN in VASP, a cutoff of 400 eV and no dipole correction. It has a shifted 2×2 mesh, Gaussian smearing of 0.2 eV, whose free energy it follows, and the PAW files Cu and S.", "search": "The kicked atoms are given one common velocity, and the rest start still, at 0 K. Velocity Verlet moves them on VASP's forces, with no thermostat and a time step that keeps each move under about 0.1 Å. As bonds stretch, the electrons are solved again from spin-polarised starts, and a lower state is taken. A trial near the threshold then goes back to about where that state became the lower. The energy that it still gains is added to the outward motion of the kicked atoms and their ligands. A trial ends once the leading atom has turned back, or has come clear, with whatever it carries, by 2.5 Å more than the covalent radii's sum and at least 4 Å, or by 0.8 Å less once it's over the whole slab and pulled by under 0.2 eV/Å. One that does neither in 1.6 ps or 700 steps, or that nears the slab's next image, counts as not leaving. One that is clear counts as leaving if it has energy to spare. That is its kinetic energy along the normal, less the binding that remains and the numerical drift of the total energy, of which a hot molecule, or one with atoms that weren't kicked, is charged only its rise's share. The binding comes from the slab and the fragment calculated apart, each neutral and as it stands. Kicks are tried until one that takes it off and one that doesn't lie within 6%. That assumes that a stronger kick never does less, which can fail where the atom runs into others or can take them with it. Where that seemed likely, a weaker kick was tried too.", "limits": "This is one site and one direction, and counts only the first flight. What leaves is taken to be neutral, and the electrons stay in their lowest state that was found. Their total spin is free to change, which a real flight may be too quick for, and would then cost more. There are no vibrations, which would spread the threshold, and no spin–orbit coupling, which would lower it for a heavy open-shell atom. It isn't the ion energy at which sputtering begins, since an ion passes on only part of its energy, and that has to be turned outwards.", "check_against_measurements": "Three thresholds in r²SCAN were checked against electron-beam damage. A threshold's largest part is the energy to free an atom, which was checked by 24 elements' cohesive energies, without zero-point or spin–orbit terms. In r²SCAN those are a mean of 0.36 eV (6%) off, and the differences between elements 0.51 eV (25%), of which 94% have the right sign. The three thresholds meet the marks that were set beforehand, but those differences miss theirs, of 20%, so a comparison between elemental solids is rough. Its bonds to other elements weren't checked.", "slab": "Cu₆₀S₉, over 66 Å². The slab was cut from the bulk crystal, with 5 atomic layers. The lowest 2 are held at the bulk's places. The modified layer is the lowest, in r²SCAN+rVV10 in our DFT code, of those that learned potentials proposed after 9,104 trial structures. A plasma leaves a layer that is less ordered, and often thicker. Its lattice is r²SCAN+rVV10's, from our DFT code. Its free atoms were relaxed in r²SCAN in VASP, to a largest force of 0.03 eV/Å.", "threshold_in_r²SCAN": {"eV": 7.3, "between_eV": [7.101, 7.492], "found": "as the middle of those two kicks, to within 2.7%", "the_S_leaves_just_above_it_as": "S", "ratio_to_the_frozen_removal_energy": 1.09}, "the_kicked_atoms": {"about": "In r²SCAN, before the kick. Bonds are judged by distance, up to 1.25 times the covalent radii's sum, but none is counted between a compound's cations, and only one for an H on a non-metal. Bader's charges scatter by about 0.1 e between like atoms.", "kicked_mass_Da": 32.1, "depth_of_the_S_under_the_highest_atom_Å": 0.0, "bonds_to_the_rest_Å": {"S–Cu": [2.14, 2.15, 2.15, 2.48]}, "Bader_charges_e": {"the_kicked_S": -0.69, "mean_of_the_atoms_that_hold_it": {"Cu": 0.38}}}, "frozen_removal_energy": {"about": "The energy to take the kicked atoms far away with every atom frozen, theirs and the slab's, as single points on the r²SCAN structure. The slab and the free atoms are each neutral, and each the lowest that a few starting spins led to. The other methods start from r²SCAN's electronic states, and only rVV10 has long-range dispersion. Nothing relaxes, so it's more than a desorption energy.", "eV": {"r²SCAN": 6.68, "r²SCAN+rVV10": 6.84, "PBEsol": 7.06, "RPBE": 5.82}, "the_methods": "agree that it costs energy", "spread_eV": 1.24, "spread_%_of_r²SCAN's": 18.5, "moments_in_r²SCAN_μB": {"free S": 2, "the slab that is left": 0.0}}, "trials_in_r²SCAN": [{"kick_eV": 7.101, "outcome": "the S turned back", "after_fs": 138, "steps_calculated": 46, "highest_rise_Å": 2.73, "gained_by_changes_of_spin_state_eV": 0.04, "drift_of_the_total_energy_%_of_the_kick": -2.0}, {"kick_eV": 7.492, "outcome": "S leaves", "after_fs": 136, "steps_calculated": 47, "highest_rise_Å": 3.64, "kinetic_energy_along_the_normal_eV": 0.22, "binding_that_remains_eV": 0.1, "spare_eV": 0.16, "gained_by_changes_of_spin_state_eV": 0.07, "drift_of_the_total_energy_%_of_the_kick": -0.5}, {"kick_eV": 9.655, "outcome": "S leaves", "after_fs": 67, "steps_calculated": 40, "highest_rise_Å": 3.48, "kinetic_energy_along_the_normal_eV": 2.67, "binding_that_remains_eV": 0.13, "spare_eV": 2.59, "gained_by_changes_of_spin_state_eV": 0.13, "drift_of_the_total_energy_%_of_the_kick": -0.4}], "the_slowest_flight_that_left": {"about": "In r²SCAN, after the kick of 7.492 eV. The rise, the kinetic energy and the pull are along the normal, for the centre of mass of the kicked atoms with any ligands that hung on them, less any that have broken away. Their moment is that within the PAW spheres, which hold only part of it.", "columns": ["fs", "rise_Å", "kinetic_energy_eV", "the_cell's_potential_energy_eV", "pull_back_eV_per_Å", "moment_μB"], "rows": [[8.14, 0.53, 6.59, 0.87, 3.09, 0.0], [17.31, 1.07, 4.58, 2.77, 4.16, 0.0], [26.71, 1.51, 2.81, 4.31, 3.74, 0.0], [42.14, 2.03, 1.39, 5.4, 1.56, 0.78], [63.4, 2.55, 0.74, 5.73, 0.93, 0.93], [88.88, 3.02, 0.42, 5.93, 0.5, 1.01], [127.1, 3.54, 0.24, 6.18, 0.21, 1.07]], "hardest_pull_eV_per_Å": 4.16, "at_a_rise_of_Å": 1.07, "as_S_comes_clear": {"angle_from_the_normal_deg": 10, "kinetic_energy_of_its_sideways_motion_eV": 0.01, "kinetic_energy_of_the_slab_eV": 1.0, "largest_move_of_an_atom_of_the_slab_Å": 0.94}}, "least_energy_of_a_particle_that_could_give_the_kick": {"about": "By the kinematics of one elastic head-on collision, from the r²SCAN threshold. They hold only for one direct hit from behind the atom, as by an electron that has crossed a thin foil, and aren't thresholds for a plasma's ions.", "an_ion_eV": {"He": 18.5, "Ne": 7.69, "Ar": 7.39, "Kr": 9.11, "Xe": 11.6}, "an_electron_keV": 97.3}, "tests_of_the_method": {"The frozen removal energy in r²SCAN on a shifted 4×4 mesh": {"eV": 6.69, "difference_eV": 0.01, "difference_%": 0.2}}, "structure": {"about": "In Å, with atoms counted from 0.", "cell": [[8.721, 0.0, 0.0], [-4.36, 7.553, 0.0], [0.0, 0.0, 26.3]], "symbols": ["Cu", "Cu", "Cu", "Cu", "Cu", "Cu", "Cu", "Cu", "Cu", "Cu", "Cu", "Cu", "Cu", "Cu", "Cu", "Cu", "Cu", "Cu", "Cu", "Cu", "Cu", "Cu", "Cu", "Cu", "Cu", "Cu", "Cu", "Cu", "Cu", "Cu", "Cu", "Cu", "Cu", "Cu", "Cu", "Cu", "Cu", "Cu", "Cu", "Cu", "Cu", "Cu", "Cu", "Cu", "Cu", "Cu", "Cu", "Cu", "Cu", "Cu", "Cu", "Cu", "Cu", "Cu", "S", "S", "S", "S", "S", "Cu", "Cu", "Cu", "Cu", "Cu", "Cu", "S", "S", "S", "S"], "positions": [[-1.454, 2.518, 2.0], [-1.454, 5.035, 2.0], [-3.634, 6.294, 2.0], [0.727, 1.259, 2.0], [0.727, 3.776, 2.0], [2.907, 0.0, 2.0], [2.907, 2.518, 2.0], [2.907, 5.035, 2.0], [0.727, 6.294, 2.0], [5.087, 1.259, 2.0], [5.087, 3.776, 2.0], [7.267, 0.0, 2.0], [-0.727, 1.259, 4.056], [-0.727, 3.776, 4.056], [-2.907, 5.035, 4.056], [1.454, 0.0, 4.056], [1.454, 2.518, 4.056], [-0.727, 6.294, 4.056], [3.634, 1.259, 4.056], [3.634, 3.776, 4.056], [1.454, 5.035, 4.056], [5.814, 0.0, 4.056], [5.814, 2.518, 4.056], [3.634, 6.294, 4.056], [-0.007, -0.015, 6.088], [-0.01, 2.525, 6.12], [-2.179, 3.775, 6.157], [-2.191, 6.283, 6.176], [2.183, 1.243, 6.076], [-0.022, 5.008, 6.14], [4.352, -0.009, 6.089], [4.363, 2.524, 6.102], [2.159, 3.769, 6.145], [2.17, 6.284, 6.089], [6.536, 1.255, 6.133], [4.356, 5.025, 6.117], [-3.639, 6.325, 8.236], [0.744, 1.232, 8.065], [-1.452, 2.496, 8.229], [-1.481, 5.051, 8.321], [2.889, -0.002, 8.185], [0.719, 3.772, 8.31], [0.716, 6.263, 8.103], [5.116, 1.243, 8.153], [2.916, 2.541, 8.141], [2.895, 4.962, 8.159], [7.211, 0.008, 8.156], [5.125, 3.779, 8.174], [-1.252, 4.445, 11.913], [1.652, 0.471, 10.39], [1.281, 7.461, 10.326], [2.274, 5.991, 12.542], [6.799, 2.031, 10.942], [3.568, 3.69, 10.406], [0.11, 2.147, 9.999], [5.83, 4.008, 10.364], [3.45, 6.257, 9.903], [3.691, 1.37, 9.932], [-0.086, 5.615, 10.15], [-1.938, 2.433, 13.424], [1.163, 3.935, 10.947], [2.26, -1.578, 13.583], [5.139, 5.909, 11.498], [3.767, 7.951, 12.73], [9.451, 4.052, 13.435], [1.586, 8.119, 12.596], [-1.636, -3.682, 12.601], [10.253, 0.193, 12.661], [7.53, 4.206, 14.378]], "held_atoms": [0, 1, 2, 3, 4, 5, 6, 7, 8, 9, 10, 11, 12, 13, 14, 15, 16, 17, 18, 19, 20, 21, 22, 23], "kicked_atoms": [68], "direction_of_the_kick": [0, 0, 1], "moves_of_over_0.2_Å_by_the_end_of_the_trial_at_7.492_eV": {"Cu 59": [0.26, 0.47, 0.3], "Cu 61": [0.34, -0.75, 0.45], "Cu 63": [0.27, 0.04, 0.13], "Cu 64": [-0.47, 0.17, 0.32], "S 65": [0.3, 0.25, 0.24], "S 66": [-0.6, 0.12, 0.38], "S 67": [0.11, -0.61, 0.41], "S 68": [0.03, 0.14, 3.64]}}, "run_times": ["r²SCAN relaxation in VASP (69 atoms): 1,504 s on 32 vCPUs (AMD EPYC).", "single point in VASP (r²SCAN), 6 runs (68 to 69 atoms): 242 to 1,876 s each on 32 vCPUs (AMD EPYC, Intel Xeon).", "single points of a free atom or molecule in VASP, in several spin states (r²SCAN) (1 atoms): 117 s on 16 vCPUs (AMD EPYC).", "a leg of a r²SCAN trajectory in VASP, 10 runs (69 atoms): 4,597 to 7,297 s each on 32 vCPUs (AMD EPYC, Intel Xeon).", "single points in VASP (r²SCAN, r²SCAN+rVV10, PBEsol, RPBE), 2 runs (68 to 69 atoms): 451 to 507 s each on 32 vCPUs (AMD EPYC).", "single points of a free atom or molecule in VASP, in several spin states (r²SCAN, r²SCAN+rVV10, PBEsol, RPBE) (1 atoms): 101 s on 16 vCPUs (AMD EPYC).", "r²SCAN single point in VASP, with Bader's charges by critic2 (69 atoms): 358 s on 32 vCPUs (AMD EPYC)."]}